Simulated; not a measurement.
{"formula": "Pd7GaTe2", "space_group": "I4/mmm", "property": "plasma frequency and Fermi velocity", "method": {"name": "r²SCAN", "program": "The DFT code and BoltzTraP2 26.3.1", "known_error": "In our tests on 28 metals, its plasma frequencies missed the measured ones by 13% in the median and were mostly too high, most of all in the magnets Fe and FeSn, at 1.7 and 2.6 times the measured."}, "notes": ["BoltzTraP2 interpolated the bands from 16909 irreducible k-points. The sums over the Fermi surface are at 300 K, without spin–orbit coupling. The plasma frequency is Drude's, unscreened. All electrons are taken to have one mean free path λ, which isn't calculated. Correlations that make electrons heavier are left out."], "caution": "Some of these results are doubtful; see the notes after them.", "structure": {"cell": {"a": 4.007, "c": 22.059}, "sites": [["Pd", "2a", 0, 0, 0], ["Pd", "4d", 0, 0.5, 0.25], ["Pd", "8g", 0, 0.5, 0.0837], ["Ga", "2b", 0, 0, 0.5], ["Te", "4e", 0, 0, 0.1652]], "relaxed_in": "r²SCAN", "starting_structure": "a calculated one from the Alexandria database"}, "values": {"plasma_frequency_eV": 3.18, "rms_fermi_velocity_1e5_m_per_s": 3.84, "resistivity_times_mean_free_path_1e-16_ohm_m2": 22.8, "lowest_plasma_frequency_eV": 2.89, "highest_plasma_frequency_eV": 3.32, "resistivity_times_mean_free_path_along_best_axis_1e-16_ohm_m2": 19.1, "resistivity_times_mean_free_path_along_worst_axis_1e-16_ohm_m2": 37.3}, "ground_state": {"method": "r²SCAN", "program": "dft", "energy_above_hull_meV_per_atom": 47, "magnetic_order": "none"}, "notes_on_the_results": {"notes": ["The plasma frequency is 3.32 eV in the ab plane and 2.89 along c, with a root mean square of 3.18. On their own k-mesh, these sums have 0.47 states per eV and atom at the Fermi level.", "The resistivity times λ is 19.1 × 10⁻¹⁶ Ω m² in the ab plane and 37.3 along c, with a harmonic mean of 22.8.", "These figures aren't quite converged: between the two densest k-meshes that were used, the lowest, the middle and the highest plasma frequency differ by 0.15, 0.05 and 0.05 eV, and their root mean square by 3%."]}, "run_times": {"this_property": ["r²SCAN single point with band energies (10 atoms, 256 k-points, bands at 60 k-points): 33 s on 4 vCPUs (Intel Xeon).", "r²SCAN single point with band energies, 33 runs (10 atoms, 256 k-points): from 12 s (bands at 320 k-points) to 58 s (bands at 1,056 k-points) on 16 vCPUs, summing to 13 min.", "BoltzTraP2, band interpolation and Boltzmann transport, 5 runs (10 atoms, 7 bands): from 4 s (60 irreducible k-points) to 41 s (2,044 irreducible k-points) on 4 vCPUs, summing to 74 s.", "BoltzTraP2, band interpolation and Boltzmann transport, 2 runs (10 atoms, 7 bands): 3.0 min (5,928 irreducible k-points) and 28 min (16,909 irreducible k-points) on 32 vCPUs (Intel Xeon).", "Together these used 20 vCPU-hours."]}}